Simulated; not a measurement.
{"material": "amorphous Zr₂₃Si₂₁Te₅₆ oxide", "family": "optical oxide films and glasses", "design": {"base": "Te", "second": "Si", "second_percent": 21, "third": "Zr", "third_percent": 23, "fourth": null, "fourth_percent": 0}, "nominal_atomic_percent": {"O": 66.67, "Si": 7.0, "Te": 18.67, "Zr": 7.67}, "method": "One cell of this glass, which learned potentials quenched from the melt and DFT then relaxed. One cell's values scatter about the glass's. Springs kept the hot anions from pairing. So fast a quench leaves more disorder than a real glass has, and the composition may really crystallise or unmix. VASP then calculated the cells in r²SCAN+rVV10 at one k-point, without spin. A cell counts as relaxed if no force is over 0.15 eV/Å. A learned potential proposes how the ions follow a strain or a field, and directions in which it slides are pinned. That can leave one cell's modulus a fifth too high. The moduli are Voigt's averages, an upper bound. Neighbours are counted within 1.32 times the cation's usual distance to its three nearest anions, and their means are over the cations. The mean bond length averages each kind of bond's median. The formation energy is from the elements' crystals and molecules, whose runs had their own cutoff and k-meshes, with no correction. The electrons' responses are plain r²SCAN's. The spectrum is of independent electrons on a finer mesh, with the empty bands raised by HSE06's shift. Tauc's line is fitted where α is 30,000 to 200,000 per cm, and no gap is given where it ends well below the cells' lowest transitions. The index is at 633 nm, from ε∞ in a finite field, with that spectrum's dispersion.", "check_against_measurements": {"summary": "Against measurements on dense films and bulk glasses of oxides and oxynitrides, this method's mean error, and its root-mean-square error in a change, were: density 1% low and 5% (45 cases); Young's modulus 18% low and 21% (29 cases); index 1% high and 3% (34 cases); dielectric constant κ 3% low and 37% (76 cases); Tauc gap 13% low and 23% (31 cases, and 1 with no value). Over amorphous materials of all sorts, they were 1% high and 2% for 50 bond lengths, and 1% high and 13% for 53 coordination numbers. No formation energy or thermal conductivity was compared.", "properties": {"density": {"bar": "met", "least_change_taken_as_resolved": "12%"}, "Young's modulus": {"bar": "missed, with an error in a change of 21% (23% among films), against a bar of 11% and 64% for predicting no change", "least_change_taken_as_resolved": "26%"}, "refractive index": {"bar": "missed, with an error in a change of 4.1% among films, against a bar of 3.5% and 19% for predicting no change", "least_change_taken_as_resolved": "7%"}, "dielectric constant κ": {"bar": "missed, with an error in a change of 37% (45% among films), against a bar of 15% and 90% for predicting no change", "least_change_taken_as_resolved": "57%"}, "Tauc gap": {"bar": "missed, with an error in a change of 23%, against a bar of 9% and 39% for predicting no change", "least_change_taken_as_resolved": "26%"}, "mean bond length": {"bar": "missed, with an error in a change of 2.7% among films, against a bar of 2% and 22% for predicting no change", "least_change_taken_as_resolved": "4%"}, "mean coordination number": {"bar": "missed, with an error in a change of 13% (15% among films), against a bar of 10% and 69% for predicting no change", "least_change_taken_as_resolved": "17%"}}}, "atoms_in_the_cell": {"O": 68, "Si": 7, "Te": 19, "Zr": 8}, "density_g_per_cm3": 4.857, "youngs_modulus_gpa": 58.7, "mean_coordination": 4.441, "mean_bond_length_angstrom": 1.94, "formation_energy_ev_per_atom": -2.065, "static_dielectric_constant": 14.362, "refractive_index": 2.011, "tauc_gap_ev": 3.833, "bulk_modulus_gpa": 40.855, "shear_modulus_gpa": 23.284, "electronic_dielectric_constant": 3.862, "hse06_gap_between_levels_at_gamma_ev": 4.014, "failures": [], "structure_from_the_learned_potential": {"cubic_cell_side_angstrom": 11.401, "positions_angstrom": {"O": [[2.752, 0.76, 9.339], [7.518, 2.417, 8.423], [1.196, 4.699, 2.051], [3.065, 3.884, 5.499], [10.585, 0.309, 5.498], [3.145, 5.697, 3.613], [2.603, 2.395, 3.372], [6.236, 1.935, 1.27], [4.119, 0.862, 5.737], [5.303, 2.326, 3.788], [10.836, 2.766, 0.717], [10.529, 9.142, 0.239], [2.597, 4.616, 9.402], [0.22, 0.634, 7.952], [5.959, 0.254, 9.382], [10.251, 8.948, 5.477], [8.413, 9.072, 1.876], [9.394, 4.11, 5.12], [2.946, 5.721, 0.404], [0.046, 2.894, 3.895], [7.454, 9.459, 9.891], [10.03, 2.423, 9.005], [0.328, 5.369, 4.937], [8.13, 3.747, 10.556], [0.387, 6.037, 8.903], [5.585, 9.061, 4.868], [5.01, 7.824, 9.769], [10.779, 8.237, 2.728], [5.335, 9.547, 0.173], [2.607, 2.748, 0.564], [9.946, 4.845, 2.736], [5.864, 4.071, 5.908], [9.408, 6.861, 0.855], [9.011, 11.324, 7.905], [6.052, 7.385, 2.24], [5.529, 5.285, 3.811], [4.758, 3.983, 1.701], [7.349, 1.958, 5.197], [6.439, 0.331, 6.839], [2.562, 7.52, 9.381], [8.502, 1.132, 10.654], [3.517, 7.959, 2.06], [9.619, 6.516, 6.3], [5.162, 5.266, 8.436], [5.446, 5.711, 11.384], [8.178, 8.666, 7.031], [1.597, 7.877, 4.442], [8.103, 10.516, 4.449], [2.229, 10.185, 5.546], [1.665, 9.733, 2.37], [0.147, 0.248, 10.754], [5.455, 9.378, 7.535], [9.292, 2.234, 2.95], [9.641, 0.098, 1.294], [10.939, 4.374, 7.195], [1.483, 2.846, 7.835], [3.519, 0.046, 3.164], [1.11, 7.934, 6.908], [5.397, 2.875, 10.123], [2.578, 9.945, 11.267], [1.695, 9.847, 8.63], [4.361, 0.413, 0.698], [3.595, 8.02, 6.229], [8.122, 7.692, 4.494], [7.682, 4.74, 1.486], [5.934, 10.555, 2.413], [7.447, 6.795, 9.305], [6.013, 7.003, 6.519]], "Si": [[2.135, 8.596, 5.799], [5.184, 8.433, 6.291], [10.439, 5.18, 5.888], [8.97, 7.945, 5.828], [8.571, 2.435, 9.724], [9.774, 8.348, 1.44], [9.984, 3.544, 3.711]], "Te": [[3.286, 10.258, 9.555], [9.433, 4.946, 0.887], [6.71, 3.567, 4.235], [1.37, 7.897, 2.566], [1.023, 1.66, 9.398], [5.648, 1.889, 8.511], [1.425, 4.778, 7.796], [4.277, 5.33, 5.321], [9.964, 10.403, 4.288], [2.543, 0.593, 4.719], [10.862, 1.448, 1.995], [9.822, 10.888, 10.837], [0.829, 8.0, 8.821], [9.977, 1.35, 7.175], [6.561, 8.039, 10.81], [6.852, 5.824, 7.829], [1.616, 4.316, 0.256], [6.041, 0.513, 5.0], [6.275, 11.389, 0.661]], "Zr": [[6.291, 3.79, 0.267], [3.658, 9.945, 1.611], [6.934, 8.785, 3.297], [7.244, 10.179, 8.017], [1.685, 4.187, 3.933], [4.569, 6.099, 2.001], [4.069, 2.114, 1.981], [3.962, 6.073, 9.949]]}}, "structure_relaxed_by_dft": {"cubic_cell_side_angstrom": 11.492, "positions_angstrom": {"O": [[2.671, 0.803, 9.384], [7.723, 2.344, 8.537], [1.131, 4.693, 2.022], [3.019, 3.887, 5.45], [10.631, 0.205, 5.681], [3.067, 5.762, 3.622], [2.579, 2.394, 3.283], [6.3, 2.049, 1.207], [4.341, 0.686, 5.777], [5.292, 2.396, 3.773], [11.002, 2.597, 0.805], [10.671, 9.146, 0.227], [2.533, 4.782, 9.526], [0.238, 0.688, 7.995], [6.025, 0.286, 9.357], [10.375, 8.909, 5.608], [8.438, 8.908, 1.702], [9.459, 4.036, 5.221], [2.906, 5.791, 0.44], [0.006, 2.867, 3.93], [7.351, 9.572, 10.079], [10.182, 2.395, 9.15], [0.273, 5.353, 4.953], [8.225, 3.737, 10.674], [0.366, 6.185, 8.857], [5.812, 9.307, 4.909], [4.896, 8.05, 10.074], [10.821, 8.346, 2.768], [5.433, 9.599, 0.538], [2.727, 2.879, 0.516], [9.877, 4.78, 2.825], [5.741, 4.15, 5.968], [9.82, 6.778, 0.848], [9.158, 11.274, 8.157], [5.994, 7.484, 2.389], [5.425, 5.319, 3.87], [4.848, 4.077, 1.692], [7.25, 2.081, 5.365], [6.78, 0.146, 6.792], [2.511, 7.636, 9.464], [8.655, 1.138, 10.854], [3.435, 8.038, 2.038], [9.623, 6.481, 6.307], [5.048, 5.522, 8.469], [5.422, 5.804, 11.464], [8.233, 8.667, 7.076], [1.582, 8.042, 4.397], [8.43, 10.496, 4.325], [2.155, 10.32, 5.561], [1.584, 9.789, 2.253], [0.063, 0.106, 10.69], [5.522, 9.401, 7.598], [9.33, 2.157, 3.022], [9.791, 11.45, 1.37], [11.035, 4.407, 7.267], [1.454, 2.931, 8.064], [3.559, 11.418, 3.242], [1.268, 7.971, 6.901], [5.534, 2.973, 10.088], [2.62, 10.108, 11.234], [1.783, 9.937, 8.546], [4.449, 0.421, 0.866], [3.705, 8.221, 6.027], [8.211, 7.774, 4.496], [7.714, 4.963, 1.391], [6.447, 10.921, 2.524], [7.299, 6.991, 9.322], [6.015, 7.087, 6.455]], "Si": [[2.186, 8.707, 5.752], [5.288, 8.575, 6.251], [10.491, 5.153, 5.937], [9.041, 7.949, 5.865], [8.723, 2.414, 9.887], [9.904, 8.326, 1.402], [10.0, 3.473, 3.792]], "Te": [[3.287, 10.468, 9.511], [9.522, 4.913, 0.952], [6.62, 3.629, 4.326], [1.344, 7.952, 2.535], [0.891, 1.684, 9.522], [5.843, 1.939, 8.537], [1.409, 4.835, 7.873], [4.163, 5.379, 5.356], [10.272, 10.356, 4.395], [2.706, 0.572, 4.798], [10.928, 1.352, 2.132], [9.855, 10.885, 10.996], [0.847, 8.115, 8.77], [10.008, 1.212, 7.293], [6.505, 8.166, 11.028], [6.768, 5.981, 7.871], [1.626, 4.366, 0.233], [6.244, 0.452, 5.036], [6.383, 0.09, 0.758]], "Zr": [[6.347, 3.919, 0.215], [3.54, 10.045, 1.527], [7.092, 8.902, 3.267], [7.326, 10.161, 8.138], [1.624, 4.184, 3.903], [4.548, 6.175, 2.055], [4.107, 2.225, 1.979], [3.912, 6.232, 10.065]]}}, "run_times": ["melt and quench on the learned potential PET-MAD-S 1.6 (with VASP's single points, to correct its pressure), 6 runs (99 to 102 atoms): 3,702 to 7,761 s each on 4 vCPUs (AMD EPYC, Intel Xeon).", "r²SCAN+rVV10 relaxation in VASP, 6 runs (99 to 102 atoms): 345 to 1,336 s each on 16 vCPUs (AMD EPYC, Intel Xeon).", "r²SCAN response to a field in VASP, 4 runs (99 to 102 atoms): 1,117 to 4,078 s each on 16 vCPUs (AMD EPYC, Intel Xeon).", "r²SCAN+rVV10 force constants in VASP, 4 runs (99 to 102 atoms): 553 to 764 s each on 16 vCPUs (AMD EPYC).", "r²SCAN+rVV10 elastic constants in VASP, 6 runs (99 to 102 atoms): 721 to 3,589 s each on 16 vCPUs (AMD EPYC, Intel Xeon).", "HSE06 levels in VASP, 4 runs (99 to 102 atoms): 122 to 266 s each on 16 vCPUs (AMD EPYC, Intel Xeon).", "r²SCAN optical spectrum in VASP, 4 runs (99 to 102 atoms): 492 to 779 s each on 16 vCPUs (AMD EPYC, Intel Xeon)."]}